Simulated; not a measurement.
{"formula": "C13H10BF2N3", "space_group": "Cc", "property": "band gap", "method": {"name": "HSE06, without phonons or spin–orbit coupling, but for the values that name the coupling", "program": "dft", "known_error": ""}, "notes": ["HSE06's band edges were sought on its k-mesh, at points where the ground state's bands lie at or near their edges, and where its own levels pointed to a narrower gap. So a place that symmetry doesn't fix is usually taken from those bands, and is only rough.", "Coordinates of k are in the reciprocal axes of the conventional cell."], "values": {"band_gap_eV": 2.35, "gap_type": "indirect, but nearly direct", "valence_top_at": "near k = (0.3, 0.03, 0.37)", "conduction_bottom_at": "near k = (0, 0.55, 0)", "least_direct_gap_eV": 2.38, "least_direct_gap_at": "near k = (0, 0.58, 0)", "band_gap_with_spin_orbit_eV": 2.35}, "structure": {"cell": {"a": 16.135, "b": 9.997, "c": 7.255, "beta": 110.16}, "sites": [["C", "4a", 0, 0.0269, 0], ["C", "4a", 0.0358, 0.0976, 0.5804], ["C", "4a", 0.121, 0.0742, 0.7089], ["C", "4a", 0.1353, 0.0634, 0.2075], ["C", "4a", 0.2168, 0.3781, 0.6262], ["C", "4a", 0.2771, 0.2765, 0.6367], ["C", "4a", 0.3333, 0.2422, 0.1468], ["C", "4a", 0.3521, 0.4626, 0.7754], ["C", "4a", 0.3547, 0.1076, 0.1422], ["C", "4a", 0.3615, 0.3285, 0.7312], ["C", "4a", 0.401, 0.3016, 0.3039], ["C", "4a", 0.4173, 0.4374, 0.3616], ["C", "4a", 0.4347, 0.087, 0.2946], ["H", "4a", 0.0023, 0.1926, 0.5505], ["H", "4a", 0.1457, 0.3788, 0.5673], ["H", "4a", 0.1664, 0.1473, 0.7976], ["H", "4a", 0.1926, 0.1218, 0.2876], ["H", "4a", 0.2337, 0.4238, 0.2215], ["H", "4a", 0.2607, 0.1754, 0.5861], ["H", "4a", 0.2777, 0.293, 0.0433], ["H", "4a", 0.3187, 0.0336, 0.0366], ["H", "4a", 0.4233, 0.2776, 0.7559], ["H", "4a", 0.4742, -0.0026, 0.335], ["B", "4a", 0.0498, 0.2755, 0.0608], ["N", "4a", 0.0633, 0.1238, 0.0831], ["N", "4a", 0.2626, 0.4891, 0.7073], ["N", "4a", 0.4624, 0.203, 0.3912], ["F", "4a", 0.0463, 0.3312, 0.2358], ["F", "4a", 0.1198, 0.3361, 0.0195]], "relaxed_in": "r²SCAN+rVV10", "starting_structure": "a measured one from the Crystallography Open Database"}, "ground_state": {"method": "r²SCAN+rVV10", "program": "dft", "energy_above_hull_meV_per_atom": 216, "band_gap_eV": 1.86, "magnetic_order": "none"}, "notes_on_the_results": {"notes": ["Spin–orbit coupling doesn't change the gap in r²SCAN on this structure, and so is taken not to change HSE06's."]}, "run_times": {"this_property": ["HSE06 single point with band energies (58 atoms, 30 k-points, bands at 8 k-points): 41 s on 32 vCPUs (AMD EPYC).", "r²SCAN single point, 2 runs (58 atoms): 10 s (24 k-points) and 17 s (75 k-points) on 16 vCPUs (AMD EPYC).", "r²SCAN single point with band energies, 3 runs (58 atoms, 24 k-points): from 16 s (bands at 17 k-points) to 45 s (bands at 72 k-points) on 16 vCPUs, summing to 78 s.", "r²SCAN+SOC single point with band energies (58 atoms, 24 k-points, with a search for the band edges over many further k-points): 89 s on 16 vCPUs (AMD EPYC).", "Together these used 74 vCPU-minutes.", "Of these, the runs added for a study of the band edges with spin–orbit coupling (methods run: r²SCAN, r²SCAN+SOC) used 52 vCPU-minutes.", "A calculation may also rest on runs that weren't added for it."]}}